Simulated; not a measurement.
{"formula": "Cu2InGaTe2Se2", "space_group": "C2", "property": "point defect", "of": {"defect": "Co on Cu's site", "site": ["Cu", "2b", 0, 0.2748, 0.5]}, "method": {"name": "r²SCAN+rVV10 supercell at one k-point, searched from several starting structures in PBEsol, corrected for its size, and set against HSE06's band edges", "program": "VASP 6.6.1, with our DFT code for the band edges and the permittivity, and pydefect 0.10.1 for the correction", "known_error": "Twenty-nine levels of Ti to Cu, nearly all in tetrahedral semiconductors, were 0.2 eV from measured ones on average, but both in gaps of over 3.5 eV were 0.8 too high; formation energies were 0.5 eV off for Schottky and Frenkel pairs, nearly all in halides, and a like calculation of neutral oxygen vacancies was 0.8 eV off."}, "notes": ["Charges from +4 to −2 were calculated, in a supercell of 48 atoms whose images lie 11.0 Å apart. There, at one mean-value k-point, away from Γ, VASP relaxed 38 defect structures with PBEsol, and then, with r²SCAN+rVV10, the best at each charge that the defect held. A relaxation stops, often at its first step in the second functional, once it is predicted to gain under 4 meV more in the first or 8 meV in the second, and that gain is counted. One that runs out of steps may have up to 50 meV left. The size correction (after Kumagai and Oba) uses a static permittivity of 12.0 to 12.6 by axis, from our DFT code's perturbation theory with r²SCAN. That functional gives this crystal a direct gap of only 0.38 eV, so the permittivity is a rough one, from a coarse k-mesh that avoids the points of high symmetry. Of two sites it is on the one that is lowest at a charge of +2, by 0.03 eV in PBEsol. Its other charges were started only there, and on another site its levels may differ.", "The remaining notes are on the crystal's structure and ground state.", "r²SCAN+rVV10 puts Cu's and Ag's filled d levels too high, so such a compound's gap is typically 0.6 to 1.1 eV too narrow, and can close.", "With spin–orbit coupling a gap in r²SCAN+rVV10 is usually too narrow, so it needn't be nearer the real one than the gap without."], "caution": "Some of these results are doubtful; see the notes after them.", "values": {"host_band_gap_eV": 0.97, "stable_charges": [1, 0], "further_charges_may_be_stable": true, "transition_levels": [{"charges": "+1/0", "above_valence_band_eV": 0.45, "below_conduction_band_eV": 0.53}], "formation_energy_with_fermi_level_at_valence_band_top_eV": {"+1": -0.07, "0": 0.37, "-1": 2.2}, "formation_energy_with_fermi_level_in_mid_gap_eV": 0.37, "growth_for_these_energies": {"favours_the_defect": "most", "chemical_potentials_from_elements_at_0_K_eV": {"Co": 0.0, "Cu": -0.11}, "in_equilibrium_with": ["the phases into which the crystal would decompose, in its place", "elemental Co", "solid CuInTe₂ from the Materials Project", "solid CoTe₂ from the Materials Project", "solid CuIn₅Te₈ from the Materials Project"]}, "unpaired_electrons": {"+1": 3, "0": 2}, "capture_of_a_carrier": {"charge_before": 1, "captures": "electron", "zero_phonon_line_eV": 0.53, "relaxation_energy_eV": 0.14, "mean_phonon_energy_meV": 16, "huang_rhys_factor": 8.5, "classical_barrier_to_nonradiative_capture_eV": 0.27, "emission_peak_if_radiative_eV": 0.39, "emission_width_at_300_K_eV": 0.2}}, "structure": {"cell": {"a": 8.336, "b": 11.744, "c": 5.893, "beta": 134.89}, "sites": [["Cu", "2a", 0, 0, 0], ["Cu", "2b", 0, 0.2748, 0.5], ["In", "2a", 0, 0.5055, 0], ["Ga", "2b", 0, 0.769, 0.5], ["Te", "4c", 0.2236, 0.1433, 0.9858], ["Se", "4c", 0.2354, 0.8826, 0.4725]], "relaxed_in": "r²SCAN+rVV10", "starting_structure": "a calculated one from the Materials Project"}, "ground_state": {"method": "r²SCAN+rVV10", "program": "our DFT code", "energy_above_hull_meV_per_atom": 34, "magnetic_order": "none"}, "notes_on_the_results": {"notes": ["Aligned by the mean electrostatic potential, HSE06's valence-band top lies 0.43 eV below r²SCAN+rVV10's, and its conduction-band bottom 0.20 eV above r²SCAN+rVV10's, whose gap is 0.35 eV with the supercell's settings. These values leave out spin–orbit coupling, which narrows the ground state's gap by 0.11 eV. Unless it is said below, a deep level stays put while those edges move, so its depth changes by that edge's shift.", "At a charge of +1, with three unpaired electrons and 83% of the atoms' spin on one Co, it has 2 Se at 2.43 Å and 2 Te at 2.58 Å, where Cu had 2 Se at 2.45 Å and 2 Te at 2.55 Å. At a charge of 0, with two unpaired electrons and 94% of the atoms' spin on one Co, it has 2 Se at 2.40 Å and 2 Te at 2.58 Å, where Cu had 2 Se at 2.45 Å and 2 Te at 2.55 Å.", "These energies put the crystal 34 meV per atom above its competing phases of other formulas, so it is taken as level with them, which narrows the chemical potentials' range or fixes them.", "At a charge of +1 the defect can capture an electron from the conduction-band bottom, which frees 0.53 eV. The atoms then move, by 2.4 amu^½ Å in mass-weighted distance, and give 0.14 eV to phonons, so the emission peaks at 0.39 eV. Of that relaxation, 0.03 eV is the correction for the cell's size, mostly for the ions' polarisation beyond it. The motion and its forces are only those within the cell. By the forces that set off that motion, the phonons' mean energy is 16 meV, and so the Huang–Rhys factor is 8.5. That makes the band 0.11 eV wide at half its height in the cold, and 0.20 eV at 300 K. The two states' parabolas cross 0.27 eV up, which is the classical barrier to capture without light. Any error in HSE06's gap passes into these energies. Stiff modes rule the phonons' mean energy, so the Huang–Rhys factor is a lower bound. This isn't the light of a transition within Co's own d or f shells, which wasn't calculated. In our tests in GaN, this method's emission peaks were 0.15 to 0.9 eV too low.", "Where Co has a partly filled d or f shell, its levels are less sure, since r²SCAN misplaces such a shell. At a charge of +2 a state with two unpaired electrons lay lowest in PBEsol, but had some of its charge in a band. So the one that was kept, with no unpaired electrons, may be an excited state, and that charge more stable than it seems.", "With the Fermi level at the valence-band top, the formation energy is 1.00 eV at a charge of +2 and 4.11 eV at −2. By these runs those charges are never stable, and in a larger cell the defect may not keep them.", "With the Fermi level less than 0.07 eV above the valence-band top its energy is below zero, so it would form until it had pushed the Fermi level back.", "At a charge of −1, where it isn't stable, the last carriers may be the band's own, which only so small a cell holds near the defect. Only the nearest neighbours are listed, so longer bonds may be left out."]}, "run_times": {"this_property": ["Our DFT code, r²SCAN single point, 2 runs (8 atoms): 21 s (48 k-points) and 23 s (200 k-points) on 4 vCPUs.", "Our DFT code, r²SCAN single point with band energies (8 atoms, 128 k-points, bands at 180 k-points): 18 s on 16 vCPUs (AMD EPYC).", "Our DFT code, r²SCAN single point with band energies, 2 runs (8 atoms): 15 s (128 k-points, bands at 5 k-points) and 19 s (112 k-points, bands at 4 k-points) on 4 vCPUs.", "Our DFT code, HSE06 single point with band energies (8 atoms, 75 k-points, bands at 2 k-points): 2.3 min on 16 vCPUs (AMD EPYC).", "Our DFT code, HSE06 single point (8 atoms, 75 k-points): 77 s on 16 vCPUs (AMD EPYC).", "Our DFT code, r²SCAN DFPT permittivity and Born charges with their ground state (8 atoms, 45 k-points): 8.3 min on 4 vCPUs (Intel Xeon 6975P-C).", "Our DFT code, r²SCAN DFPT Γ-point phonons with their ground state (8 atoms, 45 k-points): 45 min on 4 vCPUs (Intel Xeon 6975P-C).", "pydefect, finite-size charge corrections, 39 runs: 2 to 3 s each on 4 vCPUs (AMD EPYC), summing to 85 s.", "Its runs, timed or not, include those on the perfect crystal, and any on an element, but not those behind its hull of competing phases."]}}